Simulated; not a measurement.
{"material": "V₂Ga₅ on InGaP₂(001)", "family": "metallic compounds on III–V and II–VI semiconductors", "design": {"semiconductor": "InGaP2", "face": "(001)", "contact": "V2Ga5"}, "name": "V₂Ga₅ on InGaP₂(001)", "semiconductor": "InGaP2", "semiconductor_face": "(001)", "contact": "V2Ga5", "contact_structure": "relaxed from COD 9008112", "contact_space_group": "P4/mbm", "spin": "none, so any magnetic order is left out", "terminating_element": null, "segregated_element": null, "method": "Periodic cells of alternating semiconductor and contact, each with two interfaces and its own orientation of the contact, which takes the strain. The learned potential PET-MAD chose each cell's endings and arrangement. Our DFT code then relaxed all but the semiconductor's middle in r²SCAN (PAW, 480 eV). A barrier joins r²SCAN's Fermi level to the bulk's HSE06 band edges through the electrostatic potential in that middle, with spin–orbit coupling in the valence edge. It and the interface energy are means of the cell's two interfaces. The interface energy is against the bulk semiconductor and the strained contact, whose strain energy is the learned potential's, at the chemical potentials given, which are in the middle of any range that is left free, and against the pure element for any added atoms. That with no reservoir has each cell at the potentials that favour it least, of those that the two crystals allow with the difference between the two mixed elements held as given. A relaxation has settled once its forces are under 0.12 eV/Å and the next step promises under 0.03 eV, or once they are under 0.35 eV/Å and two steps have gained under 0.03 eV.", "check_against_measurements": {"summary": "This method failed its comparison with measurements on such contacts. Against 47 published barriers of cleanly laid contacts on III–V crystals, nearly all pure metals and two on an antimony-covered face, it was 0.30 eV off (root mean square), and 0.19 eV too low on average. The difference between two contacts on one crystal was 0.22 eV off, which is worse than the 0.17 eV of predicting none, though the difference between two semiconductors under one metal did beat that. These compounds, the ordered alloys and interface energies are unchecked. So these values are this method's, and aren't known to be a real contact's.", "properties": {}}, "notes": ["every interface is clean and at 0 K; the search lets the outer 3 to 4 Å of each crystal mix, which for a reactive metal can take up most or all of the contact, as that may be only 11 Å thick", "the search is short and can miss the lowest arrangement, and the barriers have no image lowering or band bending", "the k-mesh is shifted to leave out the zone's centre, so states at a band's very edge aren't sampled; a negative barrier means that the Fermi level lies in the band, and its size is rough", "VASP supplied the band edges' small steps from the k-mesh to the true extrema, and the spin–orbit shift", "the two mixed elements' chemical potentials differ as the energies of formation of InP and GaP do, or as nearly as the contact allows", "InGaP₂ is an ordered crystal, which stands for the alloy with equal parts"], "caution": "Some of these results are doubtful; see the notes after them.", "electron_barrier_eV": 0.8, "hole_barrier_eV": 0.94, "hse06_band_gap_eV": 1.73, "interface_energy_J_per_m2": 0.81, "interface_energy_with_no_reservoir_J_per_m2": 0.85, "values_are": "means over the cells", "cells_without_a_result": 0, "barrier_standard_error_eV": 0.26, "barrier_standard_error_is": "from these cells' scatter", "chemical_potentials_against_the_elements_eV": {"In": -0.04, "Ga": -0.34, "P": -0.66, "V": -0.1}, "cells": [{"contact_face": "(110)", "contact_strains_percent": [0.5, -4.7], "area_angstrom2": 96.1, "formula": "Ga91In31P54V30", "electron_barrier_eV": 1.06, "hole_barrier_eV": 0.67, "interface_energy_J_per_m2": 0.82, "rough_electron_barriers_at_the_semiconductors_upper_and_lower_faces_from_the_field_in_its_middle_eV": [1.17, 0.95], "k_mesh": [4, 2, 1], "largest_force_eV_per_angstrom": 0.045, "relaxation_settled": true, "thickest_mixed_layer_angstrom": 0.0, "contact_atoms": 96, "contact_atoms_over_3.6_angstrom_from_the_semiconductors": 63, "structure_from_the_learned_potential": {"lattice_angstrom": [[8.004, 0.0, 0.0], [0.0, 12.006, 0.0], [-1.162, 1.691, 41.995]], "species": ["V", "V", "V", "Ga", "Ga", "Ga", "Ga", "Ga", "Ga", "Ga", "Ga", "Ga", "Ga", "Ga", "Ga", "V", "V", "V", "V", "V", "V", "Ga", "Ga", "Ga", "Ga", "P", "P", "Ga", "In", "P", "P", "Ga", "Ga", "P", "In", "In", "In", "In", "In", "In", "P", "P", "P", "P", "P", "P", "Ga", "Ga", "Ga", "Ga", "Ga", "Ga", "P", "P", "P", "P", "P", "P", "In", "In", "In", "In", "In", "In", "P", "P", "P", "P", "P", "P", "Ga", "Ga", "Ga", "Ga", "Ga", "Ga", "P", "P", "P", "P", "P", "P", "In", "In", "In", "In", "In", "In", "P", "P", "P", "P", "P", "P", "Ga", "Ga", "Ga", "Ga", "Ga", "Ga", "P", "P", "P", "P", "P", "P", "In", "In", "In", "In", "In", "In", "P", "P", "P", "P", "P", "P", "Ga", "Ga", "Ga", "Ga", "Ga", "Ga", "P", "P", "P", "P", "P", "P", "Ga", "In", "In", "In", "In", "In", "Ga", "P", "In", "Ga", "Ga", "Ga", "Ga", "V", "V", "V", "V", "V", "V", "Ga", "Ga", "Ga", "Ga", "Ga", "Ga", "Ga", "Ga", "Ga", "Ga", "Ga", "Ga", "V", "V", "V", "V", "V", "V", "Ga", "Ga", "Ga", "Ga", "Ga", "Ga", "Ga", "Ga", "Ga", "Ga", "Ga", "Ga", "Ga", "Ga", "Ga", "V", "V", "V", "Ga", "Ga", "Ga", "V", "V", "V", "Ga", "Ga", "Ga", "Ga", "Ga", "Ga", "Ga", "Ga", "Ga", "Ga", "Ga", "Ga", "V", "V", "V"], "cartesian_positions_angstrom": [[2.565, 12.022, -16.23], [7.919, 12.022, -16.195], [5.251, 12.02, -16.096], [6.6, 7.476, -15.96], [6.607, 4.549, -15.952], [1.232, 7.435, -15.943], [1.245, 4.645, -15.934], [3.936, 7.389, -15.913], [3.95, 4.654, -15.908], [3.909, 10.075, -15.134], [3.924, 1.956, -15.133], [1.23, 1.92, -15.106], [1.237, 10.21, -14.923], [6.596, 10.209, -14.851], [6.612, 1.82, -14.825], [2.588, 8.253, -13.873], [2.597, 3.79, -13.881], [7.911, 8.26, -13.796], [5.29, 8.217, -13.77], [7.946, 3.784, -13.775], [5.281, 3.807, -13.758], [6.626, 6.011, -13.667], [1.274, 6.025, -13.498], [3.924, 6.017, -13.408], [4.736, 11.973, -13.139], [3.846, 9.698, -12.621], [3.887, 2.27, -12.584], [1.467, 1.84, -12.456], [0.812, 11.202, -12.201], [6.596, 8.073, -11.675], [6.595, 3.952, -11.662], [1.198, 8.023, -11.605], [1.142, 4.251, -11.498], [6.415, 11.948, -11.466], [6.195, 6.02, -10.066], [6.131, 2.004, -10.011], [6.053, 9.963, -9.952], [1.944, 9.903, -9.829], [1.945, 2.183, -9.797], [1.932, 6.167, -9.766], [4.102, 6.017, -8.487], [4.071, 2.017, -8.443], [4.026, 9.984, -8.404], [7.96, 10.0, -8.237], [7.976, 1.99, -8.239], [7.962, 6.021, -8.216], [-0.016, -0.013, -6.972], [-0.002, 4.002, -6.972], [-0.025, 8.02, -6.952], [4.012, 12.013, -7.079], [4.042, 4.019, -7.097], [4.026, 7.99, -7.07], [5.974, 0.002, -5.708], [5.988, 4.003, -5.708], [5.972, 8.005, -5.691], [2.025, 12.007, -5.73], [2.048, 4.007, -5.742], [2.03, 7.995, -5.729], [6.003, 10.005, -4.164], [6.003, 2.001, -4.164], [6.003, 6.003, -4.164], [2.001, 10.005, -4.164], [2.001, 2.001, -4.164], [2.001, 6.003, -4.164], [8.004, 10.005, -2.616], [0.0, 2.001, -2.616], [0.0, 6.003, -2.616], [4.002, 10.005, -2.616], [4.002, 2.001, -2.616], [4.002, 6.003, -2.616], [0.0, 0.0, -1.308], [0.0, 4.002, -1.308], [0.0, 8.004, -1.308], [4.002, 12.006, -1.308], [4.002, 4.002, -1.308], [4.002, 8.004, -1.308], [6.003, 0.0, 0.0], [6.003, 4.002, 0.0], [6.003, 8.004, 0.0], [2.001, 12.006, 0.0], [2.001, 4.002, 0.0], [2.001, 8.004, 0.0], [6.003, 10.005, 1.549], [6.003, 2.001, 1.549], [6.003, 6.003, 1.549], [2.001, 10.005, 1.549], [2.001, 2.001, 1.549], [2.001, 6.003, 1.549], [8.004, 10.005, 3.098], [0.0, 2.001, 3.098], [0.0, 6.003, 3.098], [4.002, 10.005, 3.098], [4.002, 2.001, 3.098], [4.002, 6.003, 3.098], [0.0, 0.0, 4.406], [0.0, 4.002, 4.406], [0.0, 8.004, 4.406], [4.002, 12.006, 4.406], [4.002, 4.002, 4.406], [4.002, 8.004, 4.406], [6.01, -0.036, 5.71], [6.01, 4.012, 5.712], [6.005, 8.018, 5.72], [1.995, 11.972, 5.706], [1.995, 4.008, 5.709], [1.998, 8.008, 5.707], [6.022, 1.984, 7.219], [1.976, 1.983, 7.22], [1.997, 6.017, 7.262], [6.014, 6.021, 7.272], [1.99, 9.986, 7.295], [5.997, 9.998, 7.32], [3.999, 1.978, 8.714], [3.999, 6.034, 8.798], [8.001, 1.958, 8.797], [0.009, 6.028, 8.836], [3.978, 10.007, 8.862], [0.006, 9.956, 8.882], [4.01, 3.969, 9.976], [0.011, 3.99, 10.051], [3.967, 0.058, 10.104], [7.992, 11.974, 10.153], [4.009, 7.998, 10.189], [0.022, 7.976, 10.274], [5.979, 3.976, 11.303], [2.042, 3.939, 11.327], [5.955, 11.967, 11.407], [1.988, 0.092, 11.484], [5.984, 7.953, 11.552], [2.06, 7.979, 11.578], [1.917, 2.088, 12.791], [5.883, 2.02, 12.905], [5.704, 5.823, 13.03], [2.429, 5.824, 13.035], [5.652, 10.034, 13.08], [2.45, 10.106, 13.088], [0.234, 3.878, 14.091], [0.052, 11.164, 14.304], [3.675, 1.951, 14.826], [7.519, 1.466, 15.058], [0.078, 7.71, 15.129], [2.753, 7.742, 15.262], [5.412, 7.732, 15.264], [4.092, 5.546, 15.497], [4.07, 9.915, 15.532], [6.801, 5.541, 15.61], [1.398, 5.567, 15.647], [1.396, 9.875, 15.689], [6.742, 9.868, 15.689], [5.454, 3.588, 16.554], [5.4, 11.867, 16.563], [2.736, 11.838, 16.592], [2.724, 3.721, 16.767], [0.089, 3.689, 16.832], [0.098, 11.657, 16.986], [5.41, 6.32, 17.675], [2.777, 6.354, 17.687], [0.075, 6.349, 17.705], [2.778, 9.119, 17.716], [5.378, 9.111, 17.716], [0.078, 9.027, 17.728], [4.071, 1.734, 17.759], [6.773, 1.697, 17.782], [1.416, 1.71, 17.82], [4.084, 7.703, 19.551], [1.424, 7.704, 19.56], [6.739, 7.701, 19.558], [5.417, 0.313, 19.542], [2.773, 0.302, 19.543], [0.086, 0.331, 19.618], [5.415, 3.1, 19.544], [2.762, 3.103, 19.568], [0.075, 3.091, 19.586], [5.419, 9.822, 20.366], [2.753, 9.819, 20.372], [0.082, 9.811, 20.381], [5.42, 5.591, 20.364], [2.76, 5.6, 20.379], [0.089, 5.6, 20.374], [5.421, 7.709, 21.876], [2.756, 7.713, 21.875], [0.085, 7.708, 21.872], [4.085, 3.884, 21.846], [1.418, 3.888, 21.831], [6.748, 3.886, 21.831], [5.419, 1.705, 21.831], [2.756, 1.701, 21.8], [0.083, 1.704, 21.834], [4.087, 11.53, 21.842], [1.419, 11.526, 21.838], [6.748, 11.527, 21.84], [5.424, 5.587, 23.355], [2.754, 5.594, 23.355], [0.09, 5.595, 23.342], [5.424, 9.828, 23.362], [2.756, 9.823, 23.364], [0.09, 9.819, 23.35], [5.414, 0.312, 24.113], [2.766, 0.336, 24.06], [0.075, 0.307, 24.08], [5.418, 3.105, 24.121], [2.772, 3.075, 24.061], [0.081, 3.092, 24.059], [4.09, 7.707, 24.217], [1.42, 7.709, 24.203], [6.763, 7.705, 24.211]]}, "structure_relaxed_in_r2scan": {"lattice_angstrom": [[8.004, 0.0, 0.0], [0.0, 12.006, 0.0], [-1.171, 1.689, 42.044]], "species": ["V", "V", "V", "Ga", "Ga", "Ga", "Ga", "Ga", "Ga", "Ga", "Ga", "Ga", "Ga", "Ga", "Ga", "V", "V", "V", "V", "V", "V", "Ga", "Ga", "Ga", "Ga", "P", "P", "Ga", "In", "P", "P", "Ga", "Ga", "P", "In", "In", "In", "In", "In", "In", "P", "P", "P", "P", "P", "P", "Ga", "Ga", "Ga", "Ga", "Ga", "Ga", "P", "P", "P", "P", "P", "P", "In", "In", "In", "In", "In", "In", "P", "P", "P", "P", "P", "P", "Ga", "Ga", "Ga", "Ga", "Ga", "Ga", "P", "P", "P", "P", "P", "P", "In", "In", "In", "In", "In", "In", "P", "P", "P", "P", "P", "P", "Ga", "Ga", "Ga", "Ga", "Ga", "Ga", "P", "P", "P", "P", "P", "P", "In", "In", "In", "In", "In", "In", "P", "P", "P", "P", "P", "P", "Ga", "Ga", "Ga", "Ga", "Ga", "Ga", "P", "P", "P", "P", "P", "P", "Ga", "In", "In", "In", "In", "In", "Ga", "P", "In", "Ga", "Ga", "Ga", "Ga", "V", "V", "V", "V", "V", "V", "Ga", "Ga", "Ga", "Ga", "Ga", "Ga", "Ga", "Ga", "Ga", "Ga", "Ga", "Ga", "V", "V", "V", "V", "V", "V", "Ga", "Ga", "Ga", "Ga", "Ga", "Ga", "Ga", "Ga", "Ga", "Ga", "Ga", "Ga", "Ga", "Ga", "Ga", "V", "V", "V", "Ga", "Ga", "Ga", "V", "V", "V", "Ga", "Ga", "Ga", "Ga", "Ga", "Ga", "Ga", "Ga", "Ga", "Ga", "Ga", "Ga", "V", "V", "V"], "cartesian_positions_angstrom": [[2.569, 12.02, -16.257], [7.924, 12.017, -16.241], [5.26, 12.012, -16.137], [6.605, 7.44, -15.972], [6.612, 4.58, -15.972], [1.253, 7.428, -15.968], [1.263, 4.61, -15.973], [3.943, 7.409, -15.95], [3.95, 4.625, -15.95], [3.908, 10.066, -15.166], [3.935, 1.96, -15.168], [1.238, 1.921, -15.135], [1.241, 10.162, -15.032], [6.6, 10.163, -14.958], [6.613, 1.851, -14.926], [2.61, 8.254, -13.871], [2.617, 3.768, -13.881], [7.937, 8.267, -13.818], [5.292, 8.234, -13.775], [7.966, 3.772, -13.81], [5.299, 3.792, -13.774], [6.635, 6.015, -13.637], [1.285, 6.019, -13.559], [3.935, 6.008, -13.478], [4.802, 11.969, -13.161], [3.856, 9.702, -12.581], [3.949, 2.254, -12.547], [1.533, 1.755, -12.448], [0.863, 11.086, -12.284], [6.598, 8.087, -11.663], [6.617, 3.945, -11.652], [1.188, 8.086, -11.593], [1.129, 4.201, -11.51], [6.501, 11.959, -11.51], [6.185, 6.024, -10.084], [6.11, 1.977, -10.022], [6.043, 10.012, -9.967], [1.92, 9.966, -9.778], [1.928, 2.175, -9.775], [1.916, 6.141, -9.803], [4.092, 6.019, -8.513], [4.064, 2.004, -8.442], [4.026, 9.998, -8.399], [7.93, 10.005, -8.221], [7.95, 1.986, -8.239], [7.952, 6.022, -8.23], [-0.025, -0.01, -6.953], [-0.01, 4.006, -6.971], [-0.032, 8.013, -6.946], [4.002, 12.015, -7.068], [4.033, 4.021, -7.11], [4.021, 7.985, -7.083], [5.964, 0.004, -5.7], [5.979, 4.006, -5.712], [5.963, 8.002, -5.69], [2.016, 12.008, -5.722], [2.04, 4.008, -5.744], [2.025, 7.997, -5.733], [6.003, 10.005, -4.164], [6.003, 2.001, -4.164], [6.003, 6.003, -4.164], [2.001, 10.005, -4.164], [2.001, 2.001, -4.164], [2.001, 6.003, -4.164], [8.004, 10.005, -2.616], [0.0, 2.001, -2.616], [0.0, 6.003, -2.616], [4.002, 10.005, -2.616], [4.002, 2.001, -2.616], [4.002, 6.003, -2.616], [0.0, 0.0, -1.308], [0.0, 4.002, -1.308], [0.0, 8.004, -1.308], [4.002, 12.006, -1.308], [4.002, 4.002, -1.308], [4.002, 8.004, -1.308], [6.003, 0.0, 0.0], [6.003, 4.002, 0.0], [6.003, 8.004, 0.0], [2.001, 12.006, 0.0], [2.001, 4.002, 0.0], [2.001, 8.004, 0.0], [6.003, 10.005, 1.549], [6.003, 2.001, 1.549], [6.003, 6.003, 1.549], [2.001, 10.005, 1.549], [2.001, 2.001, 1.549], [2.001, 6.003, 1.549], [8.004, 10.005, 3.098], [0.0, 2.001, 3.098], [0.0, 6.003, 3.098], [4.002, 10.005, 3.098], [4.002, 2.001, 3.098], [4.002, 6.003, 3.098], [0.0, 0.0, 4.406], [0.0, 4.002, 4.406], [0.0, 8.004, 4.406], [4.002, 12.006, 4.406], [4.002, 4.002, 4.406], [4.002, 8.004, 4.406], [6.011, -0.03, 5.71], [6.011, 4.02, 5.712], [6.006, 8.025, 5.719], [1.995, 11.977, 5.707], [1.995, 4.016, 5.71], [1.999, 8.015, 5.709], [6.036, 1.988, 7.214], [1.974, 1.988, 7.217], [2.001, 6.023, 7.265], [6.025, 6.029, 7.268], [1.994, 9.992, 7.296], [6.003, 10.002, 7.32], [4.005, 1.988, 8.696], [4.012, 6.048, 8.79], [8.007, 1.969, 8.802], [0.014, 6.046, 8.838], [3.984, 10.018, 8.856], [0.009, 9.96, 8.88], [4.027, 3.978, 9.955], [0.024, 4.006, 10.049], [3.97, 0.074, 10.088], [7.996, 11.978, 10.144], [4.018, 8.01, 10.19], [0.027, 7.987, 10.282], [5.983, 3.994, 11.311], [2.067, 3.957, 11.306], [5.953, 11.994, 11.404], [1.997, 0.106, 11.471], [5.988, 7.97, 11.557], [2.069, 7.988, 11.579], [1.839, 2.109, 12.745], [5.937, 2.039, 12.906], [5.649, 5.835, 13.036], [2.503, 5.823, 13.028], [5.652, 10.062, 13.079], [2.47, 10.12, 13.082], [0.248, 3.905, 13.987], [0.044, 11.121, 14.196], [3.564, 2.085, 14.844], [7.158, 1.256, 15.206], [0.072, 7.71, 15.234], [2.736, 7.738, 15.256], [5.428, 7.74, 15.26], [4.088, 5.522, 15.478], [4.067, 9.917, 15.536], [6.782, 5.515, 15.597], [1.398, 5.532, 15.623], [1.399, 9.909, 15.676], [6.746, 9.927, 15.68], [5.434, 3.596, 16.611], [5.364, 11.802, 16.701], [2.749, 11.844, 16.624], [2.719, 3.766, 16.883], [0.084, 3.644, 16.803], [0.152, 11.604, 17.132], [5.407, 6.31, 17.678], [2.772, 6.356, 17.688], [0.074, 6.312, 17.712], [2.771, 9.122, 17.713], [5.395, 9.104, 17.714], [0.08, 9.034, 17.748], [4.076, 1.734, 17.82], [6.78, 1.684, 17.813], [1.433, 1.709, 17.878], [4.088, 7.699, 19.55], [1.433, 7.697, 19.563], [6.744, 7.698, 19.562], [5.419, 0.31, 19.57], [2.775, 0.312, 19.585], [0.087, 0.326, 19.657], [5.429, 3.103, 19.564], [2.767, 3.109, 19.603], [0.081, 3.077, 19.613], [5.422, 9.816, 20.388], [2.758, 9.812, 20.395], [0.088, 9.822, 20.368], [5.425, 5.595, 20.374], [2.76, 5.6, 20.381], [0.089, 5.599, 20.382], [5.425, 7.701, 21.886], [2.756, 7.7, 21.893], [0.092, 7.71, 21.872], [4.093, 3.9, 21.854], [1.422, 3.906, 21.846], [6.755, 3.898, 21.843], [5.424, 1.708, 21.854], [2.756, 1.707, 21.853], [0.091, 1.706, 21.871], [4.09, 11.521, 21.856], [1.43, 11.513, 21.854], [6.75, 11.515, 21.866], [5.429, 5.589, 23.37], [2.76, 5.585, 23.396], [0.096, 5.6, 23.359], [5.425, 9.819, 23.366], [2.762, 9.826, 23.387], [0.095, 9.814, 23.353], [5.41, 0.303, 24.126], [2.762, 0.32, 24.097], [0.082, 0.294, 24.102], [5.412, 3.11, 24.138], [2.765, 3.088, 24.097], [0.083, 3.118, 24.095], [4.102, 7.707, 24.238], [1.425, 7.714, 24.23], [6.771, 7.706, 24.226]]}}, {"contact_face": "(100)", "contact_strains_percent": [6.6, -4.7], "area_angstrom2": 48.0, "formula": "Ga56In12P27V20", "electron_barrier_eV": 0.53, "hole_barrier_eV": 1.2, "interface_energy_J_per_m2": 0.8, "k_mesh": [6, 4, 1], "largest_force_eV_per_angstrom": 0.07, "relaxation_settled": true, "thickest_mixed_layer_angstrom": 0.0, "contact_atoms": 64, "contact_atoms_over_3.6_angstrom_from_the_semiconductors": 48, "structure_from_the_learned_potential": {"lattice_angstrom": [[4.002, 4.002, 0.0], [-8.004, 4.002, 0.0], [-0.97, 0.982, 44.551]], "species": ["Ga", "Ga", "Ga", "Ga", "V", "V", "Ga", "Ga", "Ga", "Ga", "V", "V", "P", "P", "P", "In", "In", "In", "P", "P", "P", "Ga", "Ga", "Ga", "P", "P", "P", "In", "In", "In", "P", "P", "P", "Ga", "Ga", "Ga", "P", "P", "P", "In", "In", "In", "P", "P", "P", "Ga", "Ga", "Ga", "P", "P", "P", "In", "In", "In", "P", "P", "P", "Ga", "Ga", "Ga", "P", "P", "P", "V", "V", "Ga", "Ga", "Ga", "Ga", "V", "V", "Ga", "Ga", "Ga", "Ga", "Ga", "Ga", "V", "V", "Ga", "Ga", "Ga", "Ga", "V", "V", "Ga", "Ga", "Ga", "Ga", "Ga", "Ga", "V", "V", "Ga", "Ga", "Ga", "Ga", "V", "V", "Ga", "Ga", "Ga", "Ga", "Ga", "Ga", "V", "V", "Ga", "Ga", "Ga", "Ga", "V", "V", "Ga", "Ga"], "cartesian_positions_angstrom": [[-1.026, 3.016, -15.68], [0.936, 5.069, -15.647], [-4.943, 2.889, -15.108], [-2.798, 4.822, -15.093], [1.085, 3.036, -14.077], [-1.02, 0.904, -14.067], [-6.564, 4.527, -13.531], [-4.441, 6.423, -13.528], [-1.282, 3.336, -13.097], [0.488, 5.448, -13.071], [-3.986, 3.975, -12.907], [-2.016, 5.959, -12.818], [2.118, 4.002, -11.918], [-5.704, 3.883, -11.339], [-2.429, 4.114, -11.192], [2.014, 2.092, -10.059], [-2.016, 1.867, -9.979], [-1.979, 6.049, -9.615], [0.019, 2.007, -8.43], [-4.097, 6.042, -8.312], [-3.909, 1.973, -8.263], [-4.0, 4.021, -7.003], [-0.007, 0.04, -7.037], [0.01, 3.961, -7.019], [-6.014, 4.001, -5.729], [2.008, 4.002, -5.72], [-1.991, 4.003, -5.725], [-2.001, 6.003, -4.164], [2.001, 2.001, -4.164], [-2.001, 2.001, -4.164], [-4.002, 2.001, -2.616], [-4.002, 6.003, -2.616], [0.0, 2.001, -2.616], [-4.002, 4.002, -1.308], [0.0, 0.0, -1.308], [0.0, 4.002, -1.308], [-6.003, 4.002, 0.0], [2.001, 4.002, 0.0], [-2.001, 4.002, 0.0], [-2.001, 6.003, 1.549], [2.001, 2.001, 1.549], [-2.001, 2.001, 1.549], [-4.002, 2.001, 3.098], [-4.002, 6.003, 3.098], [0.0, 2.001, 3.098], [-4.002, 4.002, 4.406], [0.0, 0.0, 4.406], [0.0, 4.002, 4.406], [-6.004, 3.991, 5.713], [2.006, 4.0, 5.714], [-2.004, 3.998, 5.72], [-5.943, 5.999, 7.245], [-2.012, 1.996, 7.265], [-2.054, 5.997, 7.265], [0.05, 1.936, 8.747], [-4.052, 2.057, 8.788], [-4.008, 5.97, 8.92], [-0.03, 3.98, 9.902], [-7.908, 4.005, 10.166], [-4.063, 3.971, 10.259], [1.925, 4.412, 11.174], [-1.913, 3.667, 11.316], [-6.015, 3.857, 11.822], [0.048, 3.993, 12.794], [-1.951, 1.963, 12.888], [0.598, 1.503, 13.036], [2.69, 3.263, 13.082], [-4.399, 2.426, 13.495], [-2.498, 4.548, 13.523], [-2.87, 7.011, 14.037], [-5.011, 4.902, 14.058], [1.198, 4.78, 15.07], [-0.857, 2.923, 15.085], [0.962, 1.049, 15.619], [3.018, 3.016, 15.654], [-3.208, 5.226, 16.125], [-5.203, 3.229, 16.118], [-1.08, 1.099, 17.212], [0.912, 3.101, 17.211], [0.376, 5.648, 17.483], [-1.633, 3.65, 17.492], [-4.625, 6.642, 18.201], [-6.624, 4.642, 18.178], [-2.077, 6.1, 18.464], [-4.087, 4.089, 18.465], [1.782, 4.242, 19.511], [-0.219, 2.24, 19.511], [-2.014, 4.028, 20.048], [-4.014, 2.024, 20.049], [-3.802, 5.819, 20.588], [-5.804, 3.818, 20.587], [-1.946, 1.955, 21.632], [0.054, 3.954, 21.631], [2.605, 3.411, 21.917], [0.605, 1.408, 21.913], [-2.397, 4.413, 22.61], [-4.397, 2.412, 22.61], [-2.945, 6.956, 22.897], [-4.946, 4.955, 22.897], [1.199, 4.818, 23.939], [-0.801, 2.815, 23.938], [2.99, 3.025, 24.478], [0.987, 1.025, 24.478], [-3.221, 5.239, 25.016], [-5.222, 3.237, 25.016], [-1.085, 1.084, 26.062], [0.924, 3.093, 26.06], [0.375, 5.636, 26.347], [-1.624, 3.637, 26.326], [-4.631, 6.639, 27.044], [-6.634, 4.645, 27.036], [-2.089, 6.098, 27.317], [-4.087, 4.091, 27.314], [1.792, 4.218, 28.409], [-0.201, 2.222, 28.402]]}, "structure_relaxed_in_r2scan": {"lattice_angstrom": [[4.002, 4.002, 0.0], [-8.004, 4.002, 0.0], [-0.943, 0.972, 44.548]], "species": ["Ga", "Ga", "Ga", "Ga", "V", "V", "Ga", "Ga", "Ga", "Ga", "V", "V", "P", "P", "P", "In", "In", "In", "P", "P", "P", "Ga", "Ga", "Ga", "P", "P", "P", "In", "In", "In", "P", "P", "P", "Ga", "Ga", "Ga", "P", "P", "P", "In", "In", "In", "P", "P", "P", "Ga", "Ga", "Ga", "P", "P", "P", "In", "In", "In", "P", "P", "P", "Ga", "Ga", "Ga", "P", "P", "P", "V", "V", "Ga", "Ga", "Ga", "Ga", "V", "V", "Ga", "Ga", "Ga", "Ga", "Ga", "Ga", "V", "V", "Ga", "Ga", "Ga", "Ga", "V", "V", "Ga", "Ga", "Ga", "Ga", "Ga", "Ga", "V", "V", "Ga", "Ga", "Ga", "Ga", "V", "V", "Ga", "Ga", "Ga", "Ga", "Ga", "Ga", "V", "V", "Ga", "Ga", "Ga", "Ga", "V", "V", "Ga", "Ga"], "cartesian_positions_angstrom": [[-1.066, 3.049, -15.642], [0.914, 5.081, -15.592], [-4.954, 2.87, -15.102], [-2.818, 4.84, -15.073], [1.049, 2.992, -14.067], [-0.994, 0.925, -14.046], [-6.548, 4.506, -13.566], [-4.444, 6.434, -13.498], [-1.263, 3.317, -13.039], [0.482, 5.408, -13.006], [-4.013, 3.961, -12.898], [-2.02, 5.975, -12.792], [2.146, 4.02, -11.879], [-5.747, 3.899, -11.337], [-2.44, 4.08, -11.184], [2.019, 2.094, -10.083], [-1.993, 1.868, -9.982], [-1.972, 6.029, -9.646], [0.036, 2.012, -8.431], [-4.089, 6.036, -8.328], [-3.904, 1.974, -8.275], [-3.998, 4.017, -7.018], [0.005, 0.035, -7.049], [0.008, 3.966, -7.025], [-6.008, 4.001, -5.723], [2.012, 4.004, -5.718], [-1.993, 4.004, -5.718], [-2.001, 6.003, -4.164], [2.001, 2.001, -4.164], [-2.001, 2.001, -4.164], [-4.002, 2.001, -2.616], [-4.002, 6.003, -2.616], [0.0, 2.001, -2.616], [-4.002, 4.002, -1.308], [0.0, 0.0, -1.308], [0.0, 4.002, -1.308], [-6.003, 4.002, 0.0], [2.001, 4.002, 0.0], [-2.001, 4.002, 0.0], [-2.001, 6.003, 1.549], [2.001, 2.001, 1.549], [-2.001, 2.001, 1.549], [-4.002, 2.001, 3.098], [-4.002, 6.003, 3.098], [0.0, 2.001, 3.098], [-4.002, 4.002, 4.406], [0.0, 0.0, 4.406], [0.0, 4.002, 4.406], [-6.004, 3.989, 5.715], [2.005, 4.001, 5.709], [-2.002, 4.002, 5.714], [-5.945, 6.001, 7.254], [-2.012, 1.998, 7.266], [-2.046, 5.99, 7.282], [0.043, 1.946, 8.752], [-4.037, 2.055, 8.803], [-4.009, 5.964, 8.913], [-0.019, 3.983, 9.927], [-7.898, 3.997, 10.174], [-4.063, 3.976, 10.289], [1.954, 4.402, 11.177], [-1.918, 3.691, 11.328], [-6.024, 3.823, 11.811], [0.054, 3.985, 12.793], [-1.932, 1.973, 12.886], [0.628, 1.49, 12.984], [2.713, 3.226, 13.034], [-4.403, 2.408, 13.469], [-2.471, 4.525, 13.556], [-2.88, 6.983, 14.019], [-4.978, 4.903, 14.045], [1.193, 4.783, 15.063], [-0.842, 2.92, 15.09], [0.956, 1.057, 15.578], [2.995, 3.034, 15.62], [-3.224, 5.236, 16.135], [-5.222, 3.232, 16.108], [-1.092, 1.117, 17.204], [0.901, 3.114, 17.206], [0.365, 5.655, 17.479], [-1.646, 3.657, 17.495], [-4.641, 6.658, 18.183], [-6.642, 4.654, 18.157], [-2.085, 6.12, 18.448], [-4.105, 4.105, 18.452], [1.78, 4.244, 19.509], [-0.226, 2.242, 19.511], [-2.019, 4.033, 20.046], [-4.016, 2.03, 20.046], [-3.814, 5.824, 20.577], [-5.814, 3.822, 20.581], [-1.946, 1.953, 21.642], [0.058, 3.952, 21.639], [2.606, 3.409, 21.916], [0.604, 1.406, 21.917], [-2.396, 4.407, 22.615], [-4.398, 2.407, 22.613], [-2.947, 6.948, 22.89], [-4.947, 4.953, 22.888], [1.191, 4.819, 23.948], [-0.808, 2.819, 23.952], [2.989, 3.023, 24.486], [0.985, 1.028, 24.484], [-3.221, 5.239, 25.022], [-5.226, 3.241, 25.018], [-1.099, 1.095, 26.076], [0.919, 3.115, 26.079], [0.367, 5.647, 26.375], [-1.636, 3.647, 26.347], [-4.634, 6.644, 27.054], [-6.637, 4.656, 27.038], [-2.088, 6.118, 27.326], [-4.091, 4.1, 27.324], [1.792, 4.222, 28.426], [-0.213, 2.225, 28.391]]}}], "notes_on_the_results": {"notes": ["the search could add or remove atoms at the chemical potentials given, as if from a reservoir, and the interface energy includes what that gained; had the two crystals been their only source, with pure elements left over or the alloy's proportions shifted, the same cells would give 0.85 J/m², or less if those elements reacted in turn", "along (001) this ordered alloy is a stack of pure planes, and the search tried only three of each face's four endings, so which parent compound's layer meets the contact, and a surplus of up to a plane, may come from that limit or from only a slight preference"]}, "run_times": ["structure search with the learned potential PET-MAD, 2 runs (115 to 206 atoms): 626 to 1,405 s each on 16 vCPUs (AMD EPYC).", "r²SCAN relaxation in our DFT code (206 atoms): 207 s on 60 vCPUs (AMD EPYC).", "r²SCAN single point in our DFT code (206 atoms): 672 s on 60 vCPUs (Intel Xeon).", "r²SCAN relaxation in our DFT code (115 atoms): 170 s on 16 vCPUs (AMD EPYC).", "r²SCAN single point in our DFT code (115 atoms): 259 s on 16 vCPUs (Intel Xeon)."]}